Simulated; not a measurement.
{"formula": "BN", "space_group": "P6_3/mmc", "property": "Seebeck coefficient against doping and temperature", "of": {"carriers": "holes"}, "method": {"name": "Boltzmann equation at a constant relaxation time, on r²SCAN's bands with spin–orbit coupling and without rVV10", "program": "The DFT code and BoltzTraP2 26.3.1"}, "notes": ["BoltzTraP2 interpolated the bands from 191 k-points that symmetry leaves distinct, and misses further points near the edges by about 3 meV.", "Each mass is that of one parabolic band with as many holes and the same conductivity or Seebeck coefficient.", "The values without an axis are for grains of all orientations side by side.", "While one sign of carrier conducts, the coefficient depends on how the relaxation time changes with energy, and not on its length. The second set of values has scattering in proportion to the density of states, which in doped crystals missed measurements by more, nearly always falling short, and sometimes had the wrong sign.", "Doping only moves the Fermi level in the static crystal's bands, which is crude at 10²¹ per cm³. Phonon drag and polarons are left out, and whether the crystal can be so doped or so heated isn't calculated.", "The remaining notes are on the crystal's structure and ground state.", "A crystal with this formula and space group has been made, but this one began from another, predicted structure, and needn't have the same arrangement of atoms.", "The gap in r²SCAN+rVV10 is typically 20 to 30% too narrow, by our tests."], "caution": "Some of these results are doubtful; see the notes after them.", "values": {"net_doping_per_cm3": [1e+18, 1e+19, 1e+20, 1e+21], "seebeck_coefficient_microvolt_per_K": {"300 K": [710, 512, 314, 118], "600 K": [769, 571, 372, 174], "900 K": [804, 606, 408, 210]}, "seebeck_coefficient_with_scattering_by_density_of_states_microvolt_per_K": {"300 K": [708, 510, 312, 115], "600 K": [764, 565, 367, 167], "900 K": [795, 596, 398, 199]}, "seebeck_coefficient_by_axis_microvolt_per_K": {"a": {"300 K": [710, 511, 313, 117], "600 K": [768, 570, 372, 174], "900 K": [804, 606, 407, 209]}, "c": {"300 K": [729, 530, 332, 131], "600 K": [785, 587, 388, 188], "900 K": [821, 623, 425, 226]}}, "conductivity_over_relaxation_time_1e18_per_ohm_m_s": {"300 K": [0.023, 0.23, 2.3, 23], "600 K": [0.023, 0.23, 2.4, 24], "900 K": [0.024, 0.24, 2.4, 24]}, "conductivity_over_relaxation_time_by_axis_1e18_per_ohm_m_s": {"a": {"300 K": [0.033, 0.33, 3.3, 34], "600 K": [0.034, 0.34, 3.4, 34], "900 K": [0.034, 0.34, 3.4, 35]}, "c": {"300 K": [0.0023, 0.023, 0.23, 2.7], "600 K": [0.0027, 0.027, 0.28, 3.0], "900 K": [0.003, 0.03, 0.3, 3.2]}}, "fermi_level_below_the_valence_band_top_eV": {"300 K": [-0.16, -0.1, -0.04, 0.05], "600 K": [-0.35, -0.23, -0.11, 0.03], "900 K": [-0.56, -0.38, -0.2, 0.0]}, "conductivity_mass_in_electron_masses": {"300 K": [1.3, 1.3, 1.2, 1.2], "600 K": [1.2, 1.2, 1.2, 1.2], "900 K": [1.2, 1.2, 1.2, 1.2]}, "seebeck_mass_in_electron_masses": {"300 K": [5.4, 5.4, 5.3, 4.4], "600 K": [4.2, 4.2, 4.2, 3.8], "900 K": [3.7, 3.7, 3.7, 3.5]}, "highest_power_factor_over_relaxation_time_1e10_W_per_m_K2_s": {"300 K": 35, "600 K": 73, "900 K": 110}, "doping_at_that_power_factor_per_cm3": {"300 K": 6e+20, "600 K": 1e+21, "900 K": 1e+21}, "seebeck_coefficient_at_that_power_factor_microvolt_per_K": {"300 K": 166, "600 K": 174, "900 K": 210}, "gap_of_these_bands_eV": 4.14}, "structure": {"cell": {"a": 2.5, "c": 6.587}, "sites": [["B", "2b", 0, 0, 0.25], ["N", "2c", "1/3", "2/3", 0.25]], "relaxed_in": "r²SCAN+rVV10", "starting_structure": "a calculated one from the Alexandria database"}, "ground_state": {"method": "r²SCAN+rVV10", "program": "dft", "energy_above_hull_meV_per_atom": 0, "magnetic_order": "none"}, "notes_on_the_results": {"notes": ["The bands have a gap of 4.14 eV, against a gap of 4.15 eV without spin–orbit coupling.", "Within 0.3 eV of their top, the valence bands have maxima at a point near k = (0.32, 0.32, 0) (2 valleys) and at H (2 valleys, 0.02 eV lower). Here k is in the reciprocal axes of the conventional cell. Valleys with a barrier of under 15 meV between them count as one.", "The highest power factor is sought among the dopings of 10¹⁷ to 10²¹ per cm³ that give the coefficient the carriers' own sign, and leave the Fermi level within 0.5 eV of the gap. At 600 and 900 K it is still rising at one of those limits."], "on_the_method": {"known_error": "In our only tests with gaps over 1 eV in r²SCAN, on three oxides and TiCoSb, whose gaps reach 2.2 eV, it fell short of all 14 measured coefficients, typically by a third."}}, "run_times": {"this_property": ["r²SCAN single point, 2 runs (4 atoms): 3 s (324 k-points) and 4 s (1,350 k-points) on 4 vCPUs (AMD EPYC).", "r²SCAN single point with band energies, 4 runs (4 atoms, 324 k-points): from 3 s (bands at 15 k-points) to 5 s (bands at 158 k-points) on 4 vCPUs (AMD EPYC), summing to 15 s.", "r²SCAN+SOC single point with band energies, 3 runs (4 atoms, 324 k-points): from 5 s (bands at 18 k-points) to 9 s (bands at 93 k-points) on 4 vCPUs (AMD EPYC), summing to 22 s.", "BoltzTraP2, band interpolation and Boltzmann transport (4 atoms, 4 bands, 191 irreducible k-points): 13 s on 4 vCPUs (AMD EPYC).", "BoltzTraP2, band interpolation and search for valleys (4 atoms, 4 bands, 191 irreducible k-points): 9 s on 4 vCPUs (AMD EPYC).", "Together these used 4.4 vCPU-minutes."]}}